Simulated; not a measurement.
{"step": "Ta(NH3)Br* → Ta(HBr)(NH2)*", "face": "ε-TaN(10-11)", "about": "Part of a network of reactions for the thermal atomic layer deposition of TaN on itself. The slab was cut from the crystal at rev-vdW-DF2's lattice (a = 5.210, c = 2.913 Å), and is 9.2 Å thick, with its lowest 58% of atoms held and N outermost. In rev-vdW-DF2 it had the lowest surface energy of 12 endings with the film's own formula, of 4 low-index faces that aren't polar, each in its smallest cell. In rev-vdW-DF2's tests of this slab with Cl, CO and an adatom, a finer k-mesh than the energies' moved an energy of adsorption by up to 0.02 eV (0.7%), a wider cell (where the site was the same) by 0.006 eV (0.3%), and more held layers by 0.03 eV (1.1%), where the percentages are of those energies' mean size. Vibrations are taken on a rigid slab, so by the reduced mass the stretch of a bond to one of its N, other than H's, can be a quarter or more too low. The film is taken to be this form of the crystal, though it may grow in another, or be amorphous.", "method": "Plane-wave PAW DFT in our DFT code. rev-vdW-DF2 made the structures and vibrations, from starts that learned potentials proposed, and r²SCAN+rVV10, optB88-vdW and RPBE are single points on those structures. optB88-vdW is close kin to rev-vdW-DF2, so their agreement shows little, and RPBE has no dispersion, so it binds large fragments too weakly. A star marks what is adsorbed. Each fragment is alone in its cell on a clean face, where a film that grows is crowded and rough. Energies are electronic, with no zero-point energy unless they say so. The slab is Ta48N48, with its lowest 56 atoms held, in a cell of 1.12 nm² by 27.5 Å, with a dipole correction. Its k-mesh is 2×2 shifted for structures and 3×3 shifted for energies, which are extrapolated from a Gaussian smearing of 0.2 eV. Each energy had a search for lower electronic states. rev-vdW-DF2's also tested for a magnet, and the other methods have spin only where it found one. Wavenumbers are with the slab held still, so by the reduced mass the stretch of a bond to one of its atoms is too low, by up to about half where that atom is much the lighter. Reactants and products are each at their lowest found, and apart, from runs that aren't among those timed here. Atoms count as bonded within 1.22 times the sum of their covalent radii plus 0.1 Å, and hollows of different stacking aren't told apart.", "search": "The learned potential PET-MAD began 18 scans and 40 guesses with the bonds half made, and refined the lowest, which it also tried at 24 other places. Another learned potential climbed from 32 copies of the lowest tops. DFT tried 2 of the lowest paths, and a lower one may exist. Moves between sites and conformers are taken to be faster than the step. One calculator jumped between all these structures, which is the likely cause of any warning on its trajectory's energy.", "known_errors": ["Against 15 barriers of small molecules on Ru, Rh, Ir and NiAl, derived from measurements (three are those of functionals that match molecular beams, one of them RPBE), the mean absolute error was 0.41 eV (46% of the mean size) in rev-vdW-DF2, 0.50 (55%) in r²SCAN+rVV10, 0.35 (39%) in optB88-vdW and 0.16 (18%) in RPBE. On average rev-vdW-DF2 put the 7 from the gas 0.56 eV (77%) too low, the 5 splittings on the surface 0.29 eV (31%) too low and the 3 recombinations 0.28 eV (22%) too high. In rev-vdW-DF2, 29 differences between them of over 0.2 eV (0.87 on average) were 58% off, and 86% had the right sign. So rev-vdW-DF2 missed our pass mark (0.2 eV and 25%, with differences under 50% off and 85% right in sign). RPBE met it. Trends between faces are barely tested. No measured case had a halogen, a precursor or a large ligand, or was on Mo or a silicide.", "In all 26 whole reactions that were checked against tabulated enthalpies (of metal halides, carbonyls and RuO₄), all four methods put the way from the gaseous precursor to the film too far uphill, by a mean 1.6 to 1.9 eV a molecule (47% to 57% of the mean size). Their spread doesn't show this error, and how it's shared among the steps is unknown.", "A random 162 steps were searched again on PET-MAD alone, about three times as hard and from another seed. In rev-vdW-DF2 its top was over 0.1 eV lower (about 14% of a typical barrier) in 24, and that much higher in 11. Only 10 of the lower ones were converged saddles that lead to the products, and those were at most 0.5 eV lower.", "As a test of the program alone, VASP made r²SCAN+rVV10 single points on the same structures for 1099 steps of smaller fragments without spin. Its barriers differed from our DFT code's by a mean 0.004 eV (0.6% of their mean size), and by at most 0.03."], "outcome": "The top is a saddle that was converged on DFT's forces, with a negative curvature along its mode. DFT relaxations from its two sides gave the structures before and after it. Those could stop at 0.05 eV/Å, so either may be a shelf and no true minimum.", "top_above_the_reactants_eV": {"rev-vdW-DF2": 1.98, "r²SCAN+rVV10": 2.12, "optB88-vdW": 1.98, "RPBE": 2.01, "range": "0.14 eV, 7% of their mean size (0.14 eV without RPBE)"}, "reaction_energy_eV": {"rev-vdW-DF2": 1.46, "r²SCAN+rVV10": 1.62, "optB88-vdW": 1.49, "RPBE": 1.61, "range": "0.16 eV, 10% of their mean size (0.16 eV without RPBE)", "signs": "agree"}, "rates": {"about": "By transition-state theory, at kT/h over the highest in free energy of the top and the two sides, with no tunnelling, diffusion or count of equivalent paths. Where two fragments meet, a constant is per site, and is to be multiplied by both coverages. The adsorbate's atoms vibrate harmonically on a rigid slab, with imaginary modes and those under 50 cm⁻¹ raised to that, which understates the entropy of what is loosely bound.", "°C": [200, 300, 400], "forward": {"rev-vdW-DF2_zero_point_change_to_the_top_eV": -0.22, "rev-vdW-DF2_prefactor_over_the_top_at_300_°C_per_s": "1.2e+13", "log10_rate_constant_per_s": {"rev-vdW-DF2": [-5.8, -2.5, -0.1], "r²SCAN+rVV10": [-7.3, -3.7, -1.1], "optB88-vdW": [-5.8, -2.4, -0.1], "RPBE": [-6.1, -2.7, -0.2], "range": [1.5, 1.3, 1.0], "range_without_RPBE": [1.5, 1.3, 1.0]}}, "backward": {"rev-vdW-DF2_zero_point_change_to_the_top_eV": -0.05, "rev-vdW-DF2_prefactor_over_the_top_at_300_°C_per_s": "4.4e+13", "log10_rate_constant_per_s": {"rev-vdW-DF2": [8.5, 9.5, 10.1], "r²SCAN+rVV10": [8.8, 9.7, 10.4], "optB88-vdW": [8.9, 9.8, 10.4], "RPBE": [9.9, 10.6, 11.1], "range": [1.4, 1.1, 1.0], "range_without_RPBE": [0.4, 0.3, 0.3]}}}, "in_rev-vdW-DF2": {"apart": {"Ta(NH3)Br*": "Ta to 2 N and 4 Ta", "Ta(HBr)(NH2)*": "Ta to 2 N and 4 Ta; N to 1 Ta"}, "along_the_path": {"before": {"eV_against_the_top_on_the_structures_mesh": -1.98, "parting_N3–H6_Å": 1.02, "forming_Br2–H6_Å": 3.3, "bonded": "Ta to 2 N and 4 Ta"}, "top": {"eV_against_the_top_on_the_structures_mesh": 0.0, "parting_N3–H6_Å": 2.15, "forming_Br2–H6_Å": 1.49, "bonded": "Ta to 2 N and 4 Ta"}, "after": {"eV_against_the_top_on_the_structures_mesh": -0.18, "parting_N3–H6_Å": 3.88, "forming_Br2–H6_Å": 1.53, "bonded": "Ta to 2 N and 4 Ta"}}, "at_the_top": {"bonds_to_the_slab_Å": {"Ta1–N(s)": [1.98, 2.14], "Ta1–Ta(s)": [2.87, 2.91, 3.04, 3.54]}, "own_bonds_Å": {"Ta1–Br2": 2.9, "Ta1–N3": 2.03, "N3–H4": 1.02, "N3–H5": 1.02, "Br2–H6": 1.49}, "bader_charge_e": 0.79, "bader_charges_e": {"Ta1": 1.39, "Br2": -0.24, "N3": -1.24, "H4": 0.36, "H5": 0.36, "H6": 0.17}, "work_function_eV": {"clean": 4.28, "with_it": 3.59}, "d_band_centre_of_the_bonded_atoms_when_clean_eV": 0.95, "largest_move_of_a_slab_atom_Å": 0.18, "wavenumbers_cm-1": "381i 22 40 66 79 109 152 164 181 297 466 482 562 583 1491 1980 3389 3473", "structure_Å": "Ta1 0.00 0.00 1.06; Br2 0.85 2.40 2.46; N3 0.14 -0.72 2.95; H4 -0.58 -1.29 3.40; H5 1.01 -0.82 3.48; H6 0.31 1.38 3.40; Ta(s) -1.73 0.36 -1.26; Ta(s) 0.20 2.95 -0.89; Ta(s) 0.26 -2.33 -0.87; N(s) 0.33 0.91 -0.85; Ta(s) 2.41 0.22 -0.49; N(s) -1.26 -1.24 0.16"}}, "run_times": ["a search for a fragment's poses with the learned potential PET-MAD (102 atoms): 448 s on 16 vCPUs (AMD EPYC).", "a search for a step's saddles with the learned potential PET-MAD (102 atoms): 1,968 s on 16 vCPUs (AMD EPYC).", "rev-vdW-DF2 search for a saddle and its ends in our DFT code, with the learned potential PET-MAD choosing the steps, 2 runs (102 atoms): 2,143 to 3,274 s each on 16 vCPUs (AMD EPYC, Intel Xeon).", "rev-vdW-DF2 relaxation of a slab in our DFT code (96 atoms): 72 s on 16 vCPUs (AMD EPYC).", "rev-vdW-DF2 single point on a slab in our DFT code, with a search for lower electronic states, 3 runs (96 to 102 atoms): 88 to 2,247 s each on 16 vCPUs (AMD EPYC, Intel Xeon).", "r²SCAN+rVV10 single point on a slab in our DFT code, with a search for lower electronic states, 2 runs (96 to 102 atoms): 280 to 636 s each on 16 vCPUs (AMD EPYC, Intel Xeon).", "optB88-vdW single point on a slab in our DFT code, with a search for lower electronic states, 2 runs (96 to 102 atoms): 127 to 139 s each on 16 vCPUs (Intel Xeon).", "RPBE single point on a slab in our DFT code, with a search for lower electronic states, 2 runs (96 to 102 atoms): 103 to 155 s each on 16 vCPUs (Intel Xeon).", "searches for saddles and their ends with a learned potential, and not DFT (102 atoms): 35 s on one shared H100.", "rev-vdW-DF2 force constants of an adsorbate by finite differences in our DFT code (102 atoms): 1,525 s on 16 vCPUs (Intel Xeon)."]}